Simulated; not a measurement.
{"subject": "A step of wet etching: the Si–N bond of Si(OH)₃–NHSiH₃, attacked in water by H₃PO₄ with H₃O⁺, with 3 further water molecules", "context": "The cluster is a free molecule that stands for one site of silicon nitride, with no lattice to hold it. The etchant is met in hot phosphoric acid. Clusters and etchants are crossed systematically, so this needn't be a workable etch, and one step's rate isn't a film's etch rate.", "cluster_smiles": "O[Si:1](O)(O)[NH:2][SiH3]", "etchant_smiles": "[OH:3]P(O)(O)=O.[OH3+]", "numbered_atoms": "1 is the centre, 2 leaves it, and 3 or an atom like it attacks. Protons on N, O, S and halogens are free to move, so the names are of the starting forms.", "total_charge": 1, "method": {"search": "A learned potential (OrbMol-v2), with a correction for the solvent that we fitted to DFT, searched at random for the complexes, intermediates and saddles, with protons passing directly or by way of the other molecules. It kept only paths on which the named etchant breaks the named bond, though a water may bind the centre too, and which leave the cluster's other bonds whole. So an attack by another of the molecules, on another bond or on a capping group may be faster. Most of that search ran on a quicker network that we taught to copy the potential, which then refined the lowest. All structures are closed shells, so no path by way of radicals, or of the solid's own electrons and holes, was searched.", "structures_and_vibrations": "B3LYP-D4 in PySCF, in a C-PCM continuum of water with SMD's radii (but at least 2 Å for metals), then converged the lowest candidates, followed each saddle downhill to both its ends by relaxations in short steps, and gave the vibrations, by differences of its forces. Its basis is def2-SVP on H to F, and def2-TZVP on heavier atoms without the main groups' f functions, with diffuse functions on N, chalcogens and halogens. Every structure, vibration and energy here is from DFT or beyond. ", "energies": "Final energies are single points by PySCF, in the def2-TZVPD basis with density fitting, in SMD's continuum of water at 25 °C, with SMD18's radii for Br and I and at least 2 Å for each metal. Elements past Kr have def2's scalar-relativistic core potentials, and there is no other relativity, no spin–orbit coupling and no counterpoise correction. The second continuum is C-PCM, with 1.2 times the van der Waals radii (1.32 Å for H, and at least 2.4 Å for metals) and no surface tensions. The values in a vacuum are on the same structures. There most ions with two or more negative charges don't bind their last electrons, which only the basis holds in. CCSD(T) is a composite estimate of its basis limit in a vacuum, with ωB97M-V's solvation energy added: Hartree–Fock in quadruple zeta, MP2's correlation extrapolated from triple and quadruple zeta (both by PySCF), and Psi4's DLPNO-CCSD(T) less its local MP2 in triple zeta, with its normal cut-offs, but for a tight one on pairs and looser ones on triples. The bases are jun-cc-pV(n+d)Z for H, B to F and Al to Cl, cc-pwCVnZ for the d block, and aug-cc-pwCVnZ less its highest diffuse shell for the heavier p block, with core potentials from Cu on. The d block's outer cores and the heavier p block's d shells are correlated, and other cores are frozen. On 14 small reactions of ours, the local approximation was 0.014 eV (0.6% of their mean size) from canonical CCSD(T) on average, and at most 0.04 eV (3%), and bound every complex a little too weakly.", "charges_and_bond_orders": "Charges, Wiberg's bond orders (both in intrinsic atomic orbitals) and frontier levels are ωB97M-V's in SMD. Atoms are numbered by their lines in that point's own structure, and angles are in degrees.", "free_energies": "A free energy adds to each method's energy the zero-point and thermal terms of a rigid rotor and harmonic oscillator, with Grimme's free-rotor entropy for soft modes, at 1 mol/L. Each state is the lowest arrangement that was found for it, with no symmetry number or entropy of conformers, so values are for one bond. Changes of conformer and of hydrogen bonds, the moves of protons away from an intermediate's centre or within the reactants' and products' complexes, and a metal's uptake of water are all taken to be fast.", "barriers_and_rates": "The barrier is the largest rise in free energy along the path, from the separate reactants, their complex, or any intermediate that is reached before that rise's top. B3LYP-D4, with estimated thermal terms, judges which minima off the path are so reached. But where such a minimum seemed deep enough to raise the barrier, and its way in lay within about 30 kJ/mol of that top, ωB97M-V at 25 °C settles it for all methods. Every method's barrier is along the path that is lowest by ωB97M-V, which needn't be its own lowest. Rates are Eyring's, with no tunnelling or recrossing. The continuum is that of pure water at 25 °C at every temperature, which is a rough stand-in for a hot or concentrated bath, and its own entropy is counted in the energy. Bringing molecules together costs a gas's entropy here, so a barrier from the separate reactants probably grows too fast with temperature, by roughly 15 kJ/mol in 100 K, and these rates give no reliable activation energy."}, "known_errors": "These calculations missed their check against measurements, in every method. On 31 measured rates of molecules in water, ωB97M-V's barriers are 13 kJ/mol (17%) off on average, which is over a hundredfold in rate. It orders 49 of 53 clearly different pairs of molecules' rates rightly, but its differences are about as far off as the measured ones are large. Against 19 etch rates of Si, Ge and their compounds, each taken as one site's barrier, it's 27 kJ/mol (30%) off, and orders only 16 of 21 clear pairs rightly, so it doesn't predict selectivities. Its 22 activation energies are 30 kJ/mol (51%) too low on average. No molecule tested an oxidation, fluoride's attack on Si, or any bond of Si or Ge but Si–O, and nothing tested HfO₂, ZrO₂, a low-k film or any III–V compound but AlN. For Si–N bonds, ωB97M-V's barriers are 38 kJ/mol (40%) too low on average against six etch rates of silicon nitride, and they wrongly make it faster than silica in dilute HF. In our own tests, three new searches in place of the one, with an earlier and less thorough way of following them up, moved 102 barriers by 4 kJ/mol (6%) on average, 13 of them by over 10, and by at most 26. Converging and vibrating the structures again in a triple-zeta basis on every atom moved 21 smaller cases' barriers by 1.2 kJ/mol (1.4%) on average, and by at most 4. The forces leave out the grid's response. Adding it, on a finer grid, moved 34 structures' free energies by 0.3 kJ/mol on average (0.4% of a typical barrier), and by at most 3.", "separate_reactants": {"about": "The zero of every level is the cluster alone at 1 mol/L, and the etchant together with its waters at 1 mol/L, each in the continuum. That leaves out the coming together of H₃PO₄ and H₃O⁺ from a dilute bath, whose free energy is +10 kJ/mol by ωB97M-V at 1 mol/L, from three waters round each. The etchant's waters are arranged as in a further search, for forms with fewer hydrogen bonds, whose softer vibrations lower the free energy. ", "cluster": {"centre": "Si2", "centre's_charge": 1.91, "centre's_neighbours": [{"atoms": "Si2–N5", "group": "NH(Si), which leaves", "length_ang": 1.702, "bond_order": 0.78, "charge": -1.22, "hydrogen_bonds_accepted": 0}, {"atoms": "Si2–O1", "group": "OH", "length_ang": 1.643, "bond_order": 0.74, "charge": -0.91, "hydrogen_bonds_accepted": 0, "angle_from_the_leaving_atom": 114}, {"atoms": "Si2–O3", "group": "OH", "length_ang": 1.643, "bond_order": 0.74, "charge": -0.91, "hydrogen_bonds_accepted": 0, "angle_from_the_leaving_atom": 103}, {"atoms": "Si2–O4", "group": "OH", "length_ang": 1.643, "bond_order": 0.74, "charge": -0.91, "hydrogen_bonds_accepted": 0, "angle_from_the_leaving_atom": 115}], "highest_filled_eV": -9.897, "lowest_empty_eV": 0.642}, "etchant_with_its_waters": {"molecules": "H₄PO₄⁺ + 4 H₂O", "highest_filled_eV": -12.009, "imaginary_modes_counted_as_real_per_cm": ["22i"]}}, "mechanism": "associative: the centre takes a new group, and the bond breaks afterwards", "lowest_path_found": [{"point": "the reactants' complex", "molecules": "Si₂H₈NO₃⁺ + H₃PO₄ + 4 H₂O", "free_energy_at_25_C_kJ_per_mol": {"ωB97M-V": 21.2, "PBE0-D3(BJ)": 10.7, "r²SCAN-D4": 13.2, "LC-ωPBE-D3(BJ)": 23.1, "ωB97M-V in C-PCM": 24.5}, "energy_without_thermal_terms_by_ωB97M-V_kJ_per_mol": -74.1, "centre": "Si2", "centre's_charge": 1.93, "centre's_neighbours": [{"atoms": "Si2–N5", "group": "NH₂(Si), which leaves", "length_ang": 1.82, "bond_order": 0.55, "charge": -0.98, "hydrogen_bonds_accepted": 0}, {"atoms": "Si2–O1", "group": "OH", "length_ang": 1.609, "bond_order": 0.82, "charge": -0.92, "hydrogen_bonds_accepted": 0, "angle_from_the_leaving_atom": 107}, {"atoms": "Si2–O3", "group": "OH", "length_ang": 1.622, "bond_order": 0.78, "charge": -0.9, "hydrogen_bonds_accepted": 0, "angle_from_the_leaving_atom": 107}, {"atoms": "Si2–O4", "group": "OH", "length_ang": 1.612, "bond_order": 0.81, "charge": -0.9, "hydrogen_bonds_accepted": 1, "angle_from_the_leaving_atom": 108}]}, {"point": "saddle 1", "what": "Between the two ends of its descents, Si2–O11 forms.", "unstable_mode_per_cm": "44i", "that_mode_mostly_changes": ["Si2–O11"], "free_energy_at_25_C_kJ_per_mol": {"ωB97M-V": 45.9, "PBE0-D3(BJ)": 40.6, "r²SCAN-D4": 39.7, "LC-ωPBE-D3(BJ)": 48.6, "ωB97M-V in C-PCM": 54.5}, "energy_without_thermal_terms_by_ωB97M-V_kJ_per_mol": -55.8, "centre": "Si2", "centre's_charge": 1.9, "centre's_neighbours": [{"atoms": "Si2–N5", "group": "NH₂(Si), which leaves", "length_ang": 1.845, "bond_order": 0.54, "charge": -0.94, "hydrogen_bonds_accepted": 0}, {"atoms": "Si2–O1", "group": "OH", "length_ang": 1.61, "bond_order": 0.81, "charge": -0.92, "hydrogen_bonds_accepted": 0, "angle_from_the_leaving_atom": 100}, {"atoms": "Si2–O3", "group": "OH", "length_ang": 1.622, "bond_order": 0.78, "charge": -0.9, "hydrogen_bonds_accepted": 1, "angle_from_the_leaving_atom": 100}, {"atoms": "Si2–O4", "group": "OH", "length_ang": 1.627, "bond_order": 0.78, "charge": -0.91, "hydrogen_bonds_accepted": 0, "angle_from_the_leaving_atom": 99}, {"atoms": "Si2–O11", "group": "O(P)", "length_ang": 2.736, "bond_order": 0.09, "charge": -1.07, "hydrogen_bonds_accepted": 0, "angle_from_the_leaving_atom": 171}]}, {"point": "intermediate 1", "what": "an adduct", "molecules": "Si₂H₁₀PNO₇ + H₃O⁺ + 3 H₂O", "free_energy_at_25_C_kJ_per_mol": {"ωB97M-V": 10.5, "PBE0-D3(BJ)": 5.1, "r²SCAN-D4": 4.1, "LC-ωPBE-D3(BJ)": 9.5, "ωB97M-V in C-PCM": 14.4}, "energy_without_thermal_terms_by_ωB97M-V_kJ_per_mol": -100.5, "centre": "Si2", "centre's_charge": 1.86, "centre's_neighbours": [{"atoms": "Si2–N5", "group": "NH₂(Si), which leaves", "length_ang": 1.988, "bond_order": 0.42, "charge": -0.94, "hydrogen_bonds_accepted": 0}, {"atoms": "Si2–O1", "group": "OH", "length_ang": 1.656, "bond_order": 0.73, "charge": -0.91, "hydrogen_bonds_accepted": 0, "angle_from_the_leaving_atom": 86}, {"atoms": "Si2–O3", "group": "OH", "length_ang": 1.668, "bond_order": 0.69, "charge": -0.88, "hydrogen_bonds_accepted": 1, "angle_from_the_leaving_atom": 86}, {"atoms": "Si2–O4", "group": "OH", "length_ang": 1.673, "bond_order": 0.69, "charge": -0.87, "hydrogen_bonds_accepted": 1, "angle_from_the_leaving_atom": 92}, {"atoms": "Si2–O11", "group": "O(P)", "length_ang": 1.785, "bond_order": 0.52, "charge": -0.97, "hydrogen_bonds_accepted": 0, "angle_from_the_leaving_atom": 178}]}, {"point": "saddle 2", "what": "Between the two ends of its descents, Si2–N5 breaks.", "unstable_mode_per_cm": "118i", "that_mode_mostly_changes": ["Si2–N5"], "free_energy_at_25_C_kJ_per_mol": {"ωB97M-V": 23.6, "PBE0-D3(BJ)": 23.0, "r²SCAN-D4": 19.8, "LC-ωPBE-D3(BJ)": 28.4, "ωB97M-V in C-PCM": 28.0}, "energy_without_thermal_terms_by_ωB97M-V_kJ_per_mol": -71.1, "centre": "Si2", "centre's_charge": 1.91, "centre's_neighbours": [{"atoms": "Si2–N5", "group": "NH₂(Si), which leaves", "length_ang": 2.55, "bond_order": 0.17, "charge": -0.99, "hydrogen_bonds_accepted": 0}, {"atoms": "Si2–O1", "group": "OH", "length_ang": 1.647, "bond_order": 0.72, "charge": -0.87, "hydrogen_bonds_accepted": 1, "angle_from_the_leaving_atom": 83}, {"atoms": "Si2–O3", "group": "OH", "length_ang": 1.642, "bond_order": 0.74, "charge": -0.87, "hydrogen_bonds_accepted": 1, "angle_from_the_leaving_atom": 82}, {"atoms": "Si2–O4", "group": "OH", "length_ang": 1.625, "bond_order": 0.77, "charge": -0.91, "hydrogen_bonds_accepted": 0, "angle_from_the_leaving_atom": 78}, {"atoms": "Si2–O11", "group": "O(P)", "length_ang": 1.692, "bond_order": 0.59, "charge": -0.97, "hydrogen_bonds_accepted": 0, "angle_from_the_leaving_atom": 178}]}, {"point": "the products' complex", "molecules": "SiH₅PO₇ + SiH₆N⁺ + 4 H₂O", "free_energy_at_25_C_kJ_per_mol": {"ωB97M-V": -37.2, "PBE0-D3(BJ)": -45.4, "r²SCAN-D4": -44.0, "LC-ωPBE-D3(BJ)": -36.4, "ωB97M-V in C-PCM": -40.9}, "energy_without_thermal_terms_by_ωB97M-V_kJ_per_mol": -130.5, "centre": "Si2", "centre's_charge": 1.96, "centre's_neighbours": [{"atoms": "Si2–N5", "group": "NH₃(Si), which leaves", "length_ang": 5.083, "bond_order": 0, "charge": -0.79, "hydrogen_bonds_accepted": 0}, {"atoms": "Si2–O1", "group": "OH", "length_ang": 1.615, "bond_order": 0.81, "charge": -0.93, "hydrogen_bonds_accepted": 0}, {"atoms": "Si2–O3", "group": "OH", "length_ang": 1.625, "bond_order": 0.77, "charge": -0.91, "hydrogen_bonds_accepted": 0}, {"atoms": "Si2–O4", "group": "OH", "length_ang": 1.621, "bond_order": 0.77, "charge": -0.92, "hydrogen_bonds_accepted": 1}, {"atoms": "Si2–O9", "group": "O(P)", "length_ang": 1.669, "bond_order": 0.62, "charge": -0.97, "hydrogen_bonds_accepted": 0}]}], "barrier": {"at_25_C_kJ_per_mol": {"ωB97M-V": 45.9, "PBE0-D3(BJ)": 40.6, "r²SCAN-D4": 39.7, "LC-ωPBE-D3(BJ)": 48.6, "ωB97M-V in C-PCM": 54.5}, "range_over_the_methods_kJ_per_mol": 14.8, "that_range_as_percent_of_ωB97M-V's_barrier": 32, "by_ωB97M-V_it_runs": "from the separate reactants to saddle 1", "its_parts_by_ωB97M-V_kJ_per_mol": {"energy_in_a_vacuum": -28.4, "the_continuum": -27.3, "zero_point_energy": 30.7, "thermal_enthalpy": -10.9, "minus_T_times_entropy": 82.0}, "the_same_rise_by_the_structures'_B3LYP-D4_kJ_per_mol": 31.0}, "rates": [{"celsius": 25, "barrier_by_ωB97M-V_kJ_per_mol": 45.9, "log10_of_the_rate_per_second_with_1_mol_per_L_of_etchant_with_its_parts_together": {"ωB97M-V": 4.7, "PBE0-D3(BJ)": 5.7, "r²SCAN-D4": 5.8, "LC-ωPBE-D3(BJ)": 4.3, "ωB97M-V in C-PCM": 3.2}}, {"celsius": 80, "barrier_by_ωB97M-V_kJ_per_mol": 60.2, "log10_of_the_rate_per_second_with_1_mol_per_L_of_etchant_with_its_parts_together": {"ωB97M-V": 4.0, "PBE0-D3(BJ)": 4.8, "r²SCAN-D4": 4.9, "LC-ωPBE-D3(BJ)": 3.6, "ωB97M-V in C-PCM": 2.7}}, {"celsius": 160, "barrier_by_ωB97M-V_kJ_per_mol": 80.8, "log10_of_the_rate_per_second_with_1_mol_per_L_of_etchant_with_its_parts_together": {"ωB97M-V": 3.2, "PBE0-D3(BJ)": 3.9, "r²SCAN-D4": 4.0, "LC-ωPBE-D3(BJ)": 2.9, "ωB97M-V in C-PCM": 2.2}}], "net_reaction": {"about": "That bond's reaction with the neutral reagent, between separate molecules in the continuum with no explicit water, each at 1 mol/L but for water, which is pure. Against eight measured equilibria, ωB97M-V's net reactions are 28 kJ/mol (109%) too favourable for the four in which HF replaces a borate's OH, and 6 (47%) off on average for the rest.", "smiles": "O=P(O)(O)O + O[Si](O)(O)N[SiH3] >> N[SiH3] + O=P(O)(O)O[Si](O)(O)O", "free_energy_at_25_C_kJ_per_mol": {"ωB97M-V": -30.0, "PBE0-D3(BJ)": -28.2, "r²SCAN-D4": -32.0, "LC-ωPBE-D3(BJ)": -28.0, "CCSD(T)": -30.6, "ωB97M-V in C-PCM": -35.9}, "energy_without_thermal_terms_by_ωB97M-V_kJ_per_mol": -33.7}, "other_saddles_or_held_points": {"about": "These are the structures' own B3LYP-D4 energies, with no thermal terms, above the reactants' complex. None is on the paths above.", "list": [{"between": ["intermediate 1", "an adduct"], "is_a_saddle": true, "energy_kJ_per_mol": 8.9, "changing_bonds_ang": ["O–H 1.20", "O–H 1.21"]}, {"between": ["the products' complex", "an adduct"], "is_a_saddle": true, "energy_kJ_per_mol": 33.3, "changing_bonds_ang": ["Si–N 2.50", "O–H 1.46", "O–H 1.05"]}]}, "starts_in_the_search": 10350, "series": ["Si–NHSiH₃, with NH₂ or OH on the centre, in which what changes is the number of OH groups on the centre", "Si–NHSiH₃, with OH or F on the centre, in which what changes is the number of F groups on the centre", "Si(OH)–NHSiH₃, with OH or NHSiH₃ on the centre, in which what changes is the number of NHSiH₃ groups on the centre", "Si(OH)₃ bound to N, in which what changes is the group that leaves", "Si(OH)₃ bound to SiH₃ through a bridge, in which what changes is the bridge", "Si(OH)₃–NHSiH₃ with each etchant"], "structures_ang": {"the separate cluster": ["O 0.000 -0.064 -2.437", "Si -0.489 0.270 -0.905", "O 0.130 1.678 -0.326", "O -2.114 0.338 -1.137", "N 0.019 -0.865 0.258", "Si 0.918 -0.615 1.723", "H 0.947 -0.204 -2.588", "H -0.049 2.507 -0.793", "H -2.675 0.465 -0.358", "H -0.240 -1.836 0.075", "H 2.266 -0.049 1.460", "H 1.068 -1.937 2.377", "H 0.219 0.311 2.650"], "the reactants' complex": ["O 0.919 2.700 -0.774", "Si 1.611 1.247 -0.773", "O 2.869 1.347 -1.792", "O 1.951 0.717 0.711", "N 0.420 0.090 -1.519", "Si 0.088 0.181 -3.317", "O -1.069 -0.786 2.260", "P -2.020 -0.935 1.036", "O -3.456 -1.031 1.693", "O -1.782 -2.361 0.438", "O -1.902 0.163 0.030", "O 0.003 1.454 2.683", "O 1.621 -1.725 1.653", "O 0.572 -2.609 -0.666", "O -1.341 2.748 0.649", "H 0.070 2.829 -0.265", "H 3.575 0.682 -1.782", "H 1.913 -0.235 1.020", "H -0.493 0.194 -0.999", "H -1.155 -0.584 -3.530", "H -0.065 1.609 -3.648", "H 1.249 -0.435 -3.983", "H -0.667 0.166 2.451", "H -4.195 -1.112 1.064", "H -0.897 -2.505 -0.038", "H -0.520 2.093 2.147", "H 0.825 1.338 2.163", "H 0.672 -0.904 -1.299", "H 0.763 -1.609 2.108", "H 2.239 -2.076 2.313", "H 0.839 -3.424 -1.119", "H 1.137 -2.519 0.138", "H -2.036 3.415 0.542", "H -1.736 1.875 0.405"], "saddle 1": ["O 0.326 1.607 -0.891", "Si -0.755 1.799 0.286", "O -1.368 0.450 0.946", "O -0.579 3.089 1.263", "N -2.205 2.366 -0.703", "Si -2.356 1.744 -2.437", "O 2.865 -0.658 1.557", "P 1.615 -0.099 2.363", "O 0.423 -1.032 2.213", "O 2.080 -0.263 3.882", "O 1.331 1.324 1.991", "O -0.010 -2.795 0.454", "O -2.273 -1.867 -0.310", "O 2.410 -0.065 -0.978", "O 1.555 -2.566 -1.656", "H 1.105 0.986 -0.869", "H -0.761 -0.131 1.493", "H 0.138 2.953 1.910", "H -3.066 2.130 -0.184", "H -1.381 2.512 -3.227", "H -3.750 2.034 -2.824", "H -2.075 0.301 -2.383", "H 2.805 -0.433 0.581", "H 0.263 -2.099 1.170", "H 2.809 0.325 4.146", "H -2.211 3.398 -0.726", "H -0.942 -2.502 0.129", "H 0.613 -2.722 -0.335", "H -2.160 -0.967 0.070", "H -3.040 -2.249 0.145", "H 2.143 -0.940 -1.354", "H 3.130 0.266 -1.537", "H 1.053 -2.669 -2.482", "H 2.266 -3.227 -1.703"], "intermediate 1": ["O -1.933 -0.584 -2.440", "Si -0.883 0.015 -1.308", "O 0.477 -0.819 -0.823", "O -1.066 1.588 -0.771", "N 0.222 0.614 -2.848", "Si 1.144 -0.683 -3.722", "O -2.905 -2.356 1.522", "P -1.740 -1.298 1.383", "O -0.434 -2.015 1.498", "O -2.019 -0.267 2.536", "O -1.899 -0.557 0.044", "O -0.851 1.998 1.884", "O 1.332 -1.063 3.306", "O 1.619 1.255 2.307", "O 2.523 0.833 -0.049", "H -2.700 -1.050 -2.077", "H 0.368 -1.387 -0.027", "H -0.684 2.313 -1.286", "H 0.899 1.318 -2.525", "H 2.461 -0.790 -3.068", "H 0.380 -1.939 -3.657", "H 1.290 -0.232 -5.123", "H -3.809 -1.995 1.496", "H 0.711 -1.500 2.668", "H -1.613 0.643 2.381", "H -0.977 1.974 0.897", "H -1.183 2.854 2.197", "H -0.387 1.116 -3.505", "H 2.148 -1.587 3.287", "H 1.532 0.316 2.740", "H 2.023 1.109 1.370", "H 0.680 1.609 2.173", "H 3.390 0.400 -0.064", "H 1.881 0.166 -0.393"], "saddle 2": ["O -0.220 0.224 1.611", "Si 0.769 0.110 0.300", "O 2.033 1.156 0.228", "O 0.933 -1.339 -0.416", "N 2.301 -1.099 1.941", "Si 1.799 -2.780 2.135", "O -0.311 2.956 -2.240", "P -1.101 2.106 -1.199", "O -2.435 1.728 -1.742", "O -1.171 2.924 0.159", "O -0.246 0.877 -0.817", "O -3.070 -0.708 -1.234", "O -1.013 -2.001 -2.244", "O 2.125 3.301 -1.519", "O -2.790 -0.745 1.291", "H 0.124 0.024 2.493", "H 2.806 1.019 0.793", "H 0.266 -1.575 -1.105", "H 2.347 -0.580 2.823", "H 2.358 -3.361 3.385", "H 2.297 -3.556 0.982", "H 0.322 -2.837 2.222", "H 0.663 3.161 -1.978", "H -2.318 -1.247 -1.639", "H -1.667 3.760 0.116", "H -2.971 -0.771 -0.202", "H -2.876 0.269 -1.472", "H 3.234 -1.033 1.523", "H -0.813 -1.680 -3.139", "H -1.132 -2.961 -2.338", "H 2.202 2.578 -0.852", "H 2.263 4.124 -1.024", "H -2.828 -1.633 1.682", "H -1.880 -0.412 1.477"], "the products' complex": ["O 0.019 1.780 2.315", "Si 0.743 0.337 2.357", "O 1.419 0.056 3.807", "O 1.924 0.133 1.264", "N -0.992 -0.156 -2.395", "Si 0.466 -1.176 -2.813", "O -2.238 -2.537 1.921", "P -1.280 -1.620 1.062", "O -0.395 -0.858 2.102", "O -2.027 -0.700 0.158", "O -0.388 -2.642 0.318", "O -1.941 1.992 0.519", "O 2.189 1.777 -0.745", "O -0.313 2.455 -1.613", "O 2.109 -2.533 0.627", "H -0.732 1.937 1.678", "H 0.872 0.088 4.607", "H 2.242 -1.567 0.784", "H -1.732 -0.205 -3.108", "H 0.948 -0.660 -4.108", "H -0.012 -2.566 -2.902", "H 1.426 -0.957 -1.722", "H -3.007 -2.080 2.305", "H -0.742 0.858 -2.278", "H -2.138 1.032 0.386", "H -2.778 2.420 0.753", "H 2.021 0.778 0.492", "H -0.954 2.465 -0.861", "H 1.305 2.092 -1.062", "H -1.429 -0.429 -1.481", "H 2.667 2.577 -0.481", "H -0.474 3.262 -2.125", "H 2.570 -2.729 -0.204", "H 0.651 -2.624 0.443"]}, "run_times": ["search by a learned potential (OrbMol-v2) plus a model of solvation (34 atoms): 1,132 s on 32 vCPUs (AMD EPYC).", "convergence of saddles, with the descents to their ends, by B3LYP-D4 in C-PCM water, in PySCF, 4 runs (34 atoms): 967 to 1,599 s each on 16 vCPUs (AMD EPYC, Intel Xeon).", "relaxation of the lowest candidates by B3LYP-D4 in C-PCM water, in PySCF, 3 runs (34 atoms): 634 to 1,294 s each on 16 vCPUs (AMD EPYC, Intel Xeon).", "vibrations by B3LYP-D4 in C-PCM water, in PySCF, 5 runs (34 atoms): 1,118 to 1,679 s each on 32 vCPUs (AMD EPYC, Intel Xeon).", "def2-TZVPD single points in PySCF, in four functionals in SMD water, and in ωB97M-V also in C-PCM and a vacuum, 7 runs (34 atoms): 948 to 1,428 s each on 8 vCPUs (AMD EPYC, Intel Xeon).", "search by a learned potential (OrbMol-v2) plus a model of solvation, 4 runs (13 to 21 atoms): 157 to 1,065 s each on 16 vCPUs (AMD EPYC, Intel Xeon).", "relaxation of the lowest candidates by B3LYP-D4 in C-PCM water, in PySCF, 3 runs (7 to 13 atoms): 19 to 172 s each on 4 vCPUs (AMD EPYC).", "vibrations by B3LYP-D4 in C-PCM water, in PySCF, 3 runs (7 to 13 atoms): 32 to 272 s each on 4 vCPUs (AMD EPYC).", "relaxation of the lowest candidates by B3LYP-D4 in C-PCM water, in PySCF, 3 runs (14 to 21 atoms): 169 to 338 s each on 8 vCPUs (AMD EPYC, Intel Xeon).", "vibrations by B3LYP-D4 in C-PCM water, in PySCF, 3 runs (14 to 21 atoms): 196 to 357 s each on 16 vCPUs (AMD EPYC, Intel Xeon).", "def2-TZVPD single points in PySCF, in four functionals in SMD water, and in ωB97M-V also in C-PCM and a vacuum, 6 runs (7 to 21 atoms): 45 to 501 s each on 4 vCPUs (AMD EPYC, Intel Xeon).", "search by a learned potential (OrbMol-v2) plus a model of solvation, 2 runs (7 to 8 atoms): 22 to 161 s each on 4 vCPUs (AMD EPYC)."]}